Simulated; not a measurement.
{"formula": "Rb3K3CrBr8", "space_group": "C2/m", "property": "Bader charges", "method": {"name": "r²SCAN+U+rVV10 (U = 1 eV on Cr), with Bader's analysis of the density", "program": "our DFT code", "known_error": "In our tests on over 100 crystals, our DFT code's and VASP's mean charges of an element differed by 0.01 e in the median, and by about 0.3 e at most, in perchlorates, where our DFT code's match a calculation with all the electrons."}, "notes": ["Sites are numbered by element in the order of the structure's list, and are given only where an element's atoms differ by 0.05 e or more.", "A Bader charge is not an oxidation state: in a salt it's usually smaller, and in an alloy it also counts how the atoms share the space.", "Our own script averages the atoms' charges, and gives any maximum of the density on a bond between two like atoms of a non-metal or metalloid to those atoms.", "The remaining notes are on the crystal's structure and ground state.", "In our tests on five chlorides and bromides, the gap in r²SCAN with a U was up to 1.5 eV too narrow.", "r²SCAN+U+rVV10 can choose the wrong magnetic order, or give one to a crystal that really has none.", "With a U, an order of the d orbitals can distort a crystal far more than it really does."], "caution": "The crystal's structure or ground state is in some doubt; see the notes after the results.", "structure": {"cell": {"a": 15.997, "b": 9.189, "c": 9.427, "beta": 124.42}, "sites": [["Rb", "2a", 0, 0, 0], ["Rb", "4e", 0.25, 0.25, 0], ["K", "2d", 0, 0.5, 0.5], ["K", "4f", 0.25, 0.25, 0.5], ["Cr", "2c", 0, 0, 0.5], ["Br", "4i", 0.2329, 0, 0.7242], ["Br", "4i", 0.2549, 0, 0.264], ["Br", "8j", 0.0033, 0.2011, 0.3086]], "relaxed_in": "r²SCAN+U+rVV10 (U = 1 eV on Cr)", "starting_structure": "a calculated one from the Alexandria database"}, "values": {"mean_charges_e": {"Rb": 0.84, "K": 0.84, "Cr": 1.3, "Br": -0.79}, "charges_of_unlike_sites_e": {"Br1": -0.83, "Br2": -0.83, "Br3": -0.76}, "mean_basin_volumes_Å3": {"Rb": 28.8, "K": 22.0, "Cr": 13.5, "Br": 43.3}}, "ground_state": {"method": "r²SCAN+U+rVV10", "program": "our DFT code", "energy_above_hull_meV_per_atom": 40, "magnetic_order": "ferromagnetic", "kind_of_order_is_decided_in_this_method": false}, "notes_on_the_results": {"notes": ["The basins leave out 10% of the cell, where the density is under 0.001 electrons per bohr³.", "The remaining notes are on the crystal's structure and ground state.", "The crystal's relaxation began in space group R-3m with 15 atoms in the primitive cell, and didn't keep that symmetry.", "The magnetic order is undecided, since the lowest states are too close to rank with confidence. The spins lie 9.2 Å or more apart and hardly couple, so they would be paramagnetic at all but the lowest temperatures."]}, "run_times": {"this_property": ["Our DFT code, r²SCAN+U+rVV10 single point with Bader charges (15 atoms, 4×4×4 k-mesh, spin-polarised): 41 s on 16 vCPUs (Intel Xeon)."]}}